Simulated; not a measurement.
{"formula": "CuGaSe2", "space_group": "I-42d", "property": "the electronic and static permittivities, Born charges and optical vibrations at Γ", "method": {"name": "the dielectric response, starting from the crystal as relaxed in HSE06+D3", "program": "our DFT code", "as_run": ["Our DFT code calculated the response to a field and the vibrations at Γ by perturbation theory in HSE06+D3, for the relaxed crystal. The force constants come from a coarser k-mesh than usual, and are corrected by the change that r²SCAN shows between the two."], "in_general": "Perturbation theory gives the electronic permittivity and, except in most magnets, the Born charges. Where it can't take the ground state's functional, another stands in. Harmonic vibrations give the ions' part. Against measurements, r²SCAN's electronic permittivity was typically 5% off (HSE06's 2%), at worst 31% high or 66% low, and the top frequency 3%. Across 120 crystals, r²SCAN's static permittivity was typically 4% off below 20, and 21% above. Our DFT code gives the electrons' response and force constants. A repeat uses VASP. Our own scripts take slopes where runs give only forces or Berry phases, impose symmetry and sum rules, find the modes, and apply Gonze and Lee's formulas."}, "notes": ["Our DFT code calculated the response to a field and the vibrations at Γ by perturbation theory in HSE06+D3, for the relaxed crystal. The force constants come from a coarser k-mesh than usual, and are corrected by the change that r²SCAN shows between the two."], "caution": "Some of these results are doubtful; see the notes after them.", "structure": {"cell": {"a": 5.561, "c": 10.958}, "sites": [["Cu", "4a", 0, 0, 0], ["Ga", "4b", 0, 0, 0.5], ["Se", "8d", 0.2494, 0.25, 0.125]], "relaxed_in": "HSE06+D3", "starting_structure": "a measured one from the Crystallography Open Database"}, "values": {"electronic_permittivity": null, "static_permittivity": null, "refractive_index": null, "birefringence": null, "lowest_optical_vibration_at_Γ_in_cm⁻¹": null, "highest_vibration_at_Γ_without_the_longitudinal_shift_in_cm⁻¹": null, "highest_vibration_at_Γ_with_the_longitudinal_shift_in_cm⁻¹": null}, "notes_on_the_results": {"notes": ["This tool's values are printed only as calculated, and are too unsure to count as results. The response to a field didn't converge with the k-points of our usual mesh, and a run on a finer one gave no result.", "Electronic permittivity ε∞, with the ions held: 7.28 in the plane of a and b and 7.29 along c, with a mean of 7.29. Well below the gap and above the vibrations, the mean gives a refractive index of 2.699, and the birefringence is 0.002, with the higher index for a field along c.", "Born charges in e, as means over directions: Cu +0.84, Ga +2.65, Se −1.75 (principal values −2.46, −1.52 and −1.26).", "Static permittivity, with the ions free and the cell held: 9.08 in the plane of a and b and 9.79 along c, with a mean of 9.32. Of the 2.03 that the ions add to the mean, 0.89 comes from the vibration at 259 cm⁻¹ (kinetic energy 53% Ga and 46% Se), 0.41 from that at 261 cm⁻¹ (59% Se and 41% Ga) and 0.32 from that at 204 cm⁻¹ (55% Se and 39% Cu). The lowest vibration that adds 0.1 or more is at 84 cm⁻¹ (39% Cu, 32% Se and 30% Ga), and adds 0.11. The polar vibrations' mean frequency, weighted by what each adds and taken over inverse squares, is 201 cm⁻¹.", "Optical vibrations at Γ, without the longitudinal shift, in cm⁻¹: 61* (×2), 84*, 92, 97* (×2), 166* (×2), 187, 188, 195, 204*, 206* (×2), 218, 259* (×2), 261* (×2), 261*, 265. Those marked * are infrared-active. The lowest one's kinetic energy is 51% Cu and 40% Se, and the highest one's 54% Ga and 46% Se. With the field that a long polar wave brings, the highest frequency in any direction is 285 cm⁻¹, and that vibration's kinetic energy is 52% Se and 48% Ga."], "on_the_method": {"caveats": ["This tool's values are printed only as calculated, and are too unsure to count as results."]}}, "run_times": {"this_calculation": ["Our DFT code, HSE06+D3 DFPT Γ-point phonons with their ground state (8 atoms, 32 k-points): 6.5 min on 16 vCPUs (AMD EPYC).", "Our DFT code, r²SCAN DFPT Γ-point phonons with their ground state (8 atoms, 32 k-points): 2.4 min on 4 vCPUs (Intel Xeon).", "Our DFT code, r²SCAN DFPT Γ-point phonons with their ground state (8 atoms, 245 k-points): 3.1 min on 16 vCPUs (AMD EPYC).", "Our DFT code, HSE06 single point (8 atoms, 75 k-points): 37 s on 16 vCPUs (AMD EPYC).", "Our DFT code, HSE06 DFPT permittivity and Born charges with their ground state (8 atoms, 75 k-points): 5.2 min on 32 vCPUs (AMD EPYC).", "Our DFT code, r²SCAN DFPT permittivity and Born charges with their ground state (8 atoms, 75 k-points): 3.3 min on 4 vCPUs (Intel Xeon).", "Our DFT code, r²SCAN DFPT permittivity and Born charges with their ground state, 2 runs (8 atoms): 3.0 min (245 k-points, 576-point k-mesh for the field's response in a reduced basis) and 7.8 min (972 k-points, 3,888-point k-mesh for the field's response in a reduced basis) on 16 vCPUs (AMD EPYC).", "Our DFT code, HSE06 DFPT permittivity and Born charges with their ground state, unfinished (8 atoms, 245 k-points): 10 h on 32 vCPUs (AMD EPYC).", "Together these used 329 vCPU-hours."]}}